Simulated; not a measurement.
{"formula": "Li3CaMnN3", "space_group": "R-3", "property": "relaxed structure and formation energy", "method": {"name": "r²SCAN", "program": "dft", "known_error": "On compounds other than oxides and halides in our tests, it missed measured formation enthalpies by 0.06 eV per atom and volumes by 1.6% on average. Its competing phases and elements may have used any of our builds. Put on one zero, their energies agreed within 0.13 meV per atom in nine of ten, but about one magnetic run in fifty ended in another state."}, "notes": ["A learned potential took the relaxation's first steps, and DFT finished it. No distortion of lower symmetry was looked for, except any that an order of spins or orbitals brings, so the crystal may be unstable against one.", "The hull is built from a list of measured and predicted phases of these elements, in the same method. Most of those were relaxed by a learned potential and then loosely by DFT, which in a few left the potential's cell as it was.", "In our tests the cohesive energies of 22 transition metals missed by 0.4 eV per atom on average, and a compound carries its elements' errors in proportion.", "Our list of phases has no other structure of this formula, so none was compared.", "r²SCAN can choose the wrong magnetic order, or give one to a crystal that really has none."], "caution": "Some of these results are doubtful; see the notes after them.", "values": {"formation_energy_eV_per_atom": -0.808, "energy_above_hull_meV_per_atom": 0, "cohesive_energy_eV_per_atom": 3.86, "band_gap_eV": 1.47, "gap_is_direct": false, "least_direct_gap_eV": 1.52, "density_g_per_cm3": 3.04, "volume_Å3_per_atom": 10.78, "magnetic_order": "antiferromagnetic", "kind_of_order_is_decided_in_this_method": true, "net_moment_μB_per_formula_unit": 0.0, "dimensions_of_bonding": 3, "is_polar": false, "nearest_neighbours_Å": {"Mn–N": 1.75, "Li–N": 1.99, "Ca–N": 2.5}, "neighbours": {"Li": "4 N at 1.99 to 2.18 Å [LiN₄, with angles of 88 to 120°]", "Ca": "6 N (3 at 2.50 and 3 at 2.63 Å) [CaN₆ octahedron, angles 84 to 100°]", "Mn": "3 N at 1.75 Å and 1 Mn at 2.35 Å [MnN₃, with angles of 114°]", "N": "1 Mn at 1.75 Å, 4 Li at 1.99 to 2.18 Å and 2 Ca at 2.50 and 2.63 Å"}, "shortest_distances_of_other_pairs_Å": {"Li–Li": 2.34, "Li–Mn": 2.48, "Li–Ca": 2.97, "Ca–Ca": 3.29, "Ca–Mn": 3.47}, "lowest_mixture_of_other_formulas": [{"formula": "Li7MnN4", "space_group": "P-43n", "share_of_atoms": 0.643, "formation_energy_eV_per_atom": -0.674}, {"formula": "Ca3MnN3", "space_group": "Cmcm", "share_of_atoms": 0.203, "formation_energy_eV_per_atom": -1.044, "structure_is_from": "the Materials Project"}, {"formula": "Ca2MnN3", "space_group": "P-1", "share_of_atoms": 0.094, "formation_energy_eV_per_atom": -0.981, "structure_is_by_analogy": true}, {"formula": "CaMn4N4", "space_group": "I4/m", "share_of_atoms": 0.06, "formation_energy_eV_per_atom": -0.755, "structure_is_from": "our own calculations"}], "energy_above_that_mixture_meV_per_atom": -25}, "measured": ["Measured: band gap 1.19 eV (powder, diffuse reflectance)."], "structure": {"cell": {"a": 5.698, "c": 18.412}, "sites": [["Li", "18f", 0.0237, 0.3927, 0.3708], ["Ca", "6c", 0, 0, 0.1625], ["Mn", "6c", 0, 0, 0.4363], ["N", "18f", 0.0058, 0.3017, 0.5868]], "relaxed_in": "r²SCAN", "before_relaxation": {"source": "a calculated one from the Materials Project", "space_group": "R-3", "cell": {"a": 5.753, "c": 18.624}, "sites": [["Li", "18f", 0.0236, 0.3924, 0.3711], ["Ca", "6c", 0, 0, 0.1626], ["Mn", "6c", 0, 0, 0.435], ["N", "18f", 0.0054, 0.3023, 0.5863]]}}, "notes_on_the_results": {"notes": ["Through its 4 N, Li shares edges with 3 Li, 2 Ca and 1 Mn, and corners with 6 Li (Li–N–Li 91 to 124°), 4 Ca and 2 Mn. Through its 6 N, Ca shares edges with 6 Li and 3 Ca, and corners with 12 Li and 6 Mn. Through its 3 N, Mn shares edges with 3 Li, and corners with 6 Li and 6 Ca.", "The formation energy is relative to bcc Li, fcc Ca, antiferromagnetic δ-Mn (lower in r²SCAN than its usual form) and N₂ molecules.", "The relaxed crystal is itself among the listed phases, one from the Materials Project, and the Materials Project or the COD lists a sample in its space group.", "The band gap is indirect, from the zone-boundary point k = (0, 0.5, 1) to the zone-boundary point k = (0.5, 0, 0.5). The least direct gap lies at the zone-boundary point k = (0.5, 0, 0.5). Here k is in the reciprocal axes of the conventional cell.", "Without a U, the gap in r²SCAN of a compound with moments on an open d shell can be several times too narrow."]}, "run_times": {"relaxation_and_ground_state": ["r²SCAN single point, 5 runs (16 atoms): from 7 s (100 k-points, light settings) to 13 s (100 k-points, spin-polarised, light settings) on 4 vCPUs (AMD EPYC), summing to 49 s.", "r²SCAN single point, 9 runs (spin-polarised): from 5 s (32 atoms, 50 k-points, light settings) to 14 s (32 atoms, 64 k-points, light settings) on 16 vCPUs (AMD EPYC), summing to 88 s.", "r²SCAN relaxation, 3 runs (16 atoms): from 9 s (100 k-points, spin-polarised, 6 steps) to 12 s (4×4×4 k-mesh, spin-polarised, 7 steps) on 16 vCPUs (AMD EPYC), summing to 30 s.", "r²SCAN single point with band energies, 2 runs (16 atoms, 245 k-points, spin-polarised): 19 s (bands at 70 k-points) and 23 s (bands at 45 k-points) on 16 vCPUs.", "Together these used 46 vCPU-minutes."]}}